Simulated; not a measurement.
{"formula": "MgSiO3", "space_group": "P2_1/c", "property": "point defect", "of": {"defect": "Ni on Mg's site", "site": ["Mg", "4e", 0.2489, 0.6536, 0.4652]}, "method": {"name": "HSE06 supercell at one k-point, with the atoms relaxed from where r²SCAN left them after a search in PBEsol, and corrected for its size, with r²SCAN's changes of energy in a larger supercell of 160 atoms", "program": "VASP 6.6.1, with our DFT code for the band gap and the permittivities, and pydefect 0.10.1 for the correction", "known_error": "Twelve levels of V to Ni in five semiconductors, none an oxide or halide, lay 0.2 eV too near the valence band on average and up to 0.75; those tests had no larger supercell and no relaxation in the hybrid."}, "notes": ["An electron that might trap itself beside it wasn't sought. Only the nearest neighbours are listed, so longer bonds may be left out. An element's sites are numbered in the order in which the structure lists them.", "The remaining notes are on the crystal's structure and ground state.", "The gap in r²SCAN is typically 20 to 30% too narrow, by our tests."], "caution": "Some of these results are doubtful; see the notes after them.", "structure": {"cell": {"a": 9.375, "b": 8.81, "c": 5.166, "beta": 103.28}, "sites": [["Mg", "4e", 0.2441, 0.0127, 0.4573], ["Mg", "4e", 0.2489, 0.6536, 0.4652], ["Si", "4e", 0.0536, 0.1629, 0.825], ["Si", "4e", 0.4567, 0.159, 0.2527], ["O", "4e", 0.1057, 0.193, 0.1543], ["O", "4e", 0.1239, 0.6604, 0.7474], ["O", "4e", 0.1344, 0.0176, 0.7447], ["O", "4e", 0.3665, 0.6604, 0.1797], ["O", "4e", 0.3769, 0.5009, 0.6979], ["O", "4e", 0.3938, 0.2185, 0.5115]], "relaxed_in": "r²SCAN", "starting_structure": "a measured one from the Crystallography Open Database"}, "values": {"host_band_gap_eV": 6.73, "stable_charges": [1, 0, -1], "transition_levels": [{"charges": "+1/0", "above_valence_band_eV": 0.64, "below_conduction_band_eV": 6.09}, {"charges": "0/-1", "above_valence_band_eV": 6.32, "below_conduction_band_eV": 0.41}], "capture_of_a_carrier": {"charge_before": 1, "captures": "electron", "zero_phonon_line_eV": 6.09, "relaxation_energy_eV": 1.31, "mean_phonon_energy_meV": 91, "huang_rhys_factor": 14.5, "classical_barrier_to_nonradiative_capture_eV": 4.37, "emission_peak_if_radiative_eV": 4.78, "emission_width_at_300_K_eV": 0.84}}, "ground_state": {"method": "r²SCAN", "program": "our DFT code", "energy_above_hull_meV_per_atom": 0, "magnetic_order": "none"}, "notes_on_the_results": {"notes": ["Charges from +2 to −2 were calculated, in a supercell of 80 atoms whose images lie 9.6 Å apart. There, at one mean-value k-point, away from Γ, VASP relaxed 122 defect structures with PBEsol, and then, with r²SCAN, the best at each charge that the defect held. A relaxation stops, often at its first step in the second functional, once it is predicted to gain under 4 meV more in the first or 8 meV in the second, and that gain is counted. One that runs out of steps may have up to 50 meV left. The size correction (after Kumagai and Oba) uses a static permittivity of 6.0 to 7.5 by axis. Each of two sites of Mg had its own search through the charges. The numbers here are for the site Mg2, on which the defect costs least in r²SCAN, to within 0.1 eV, in mid-gap.", "VASP then relaxed the perfect cell and five of the defect's structures in HSE06, on the same lattice. The perfect cell's atoms moved by up to 0.01 Å, which gained 0.02 eV, and the defect's structures were given the same moves beforehand. The valence-band top is the perfect cell's highest level, moved by r²SCAN's step from its k-point to the true top. The gap of 6.73 eV is HSE06's by our DFT code on r²SCAN's structure, plus the 0.01 eV by which relaxing widened it at the cell's k-point.", "With r²SCAN, VASP also relaxed the states that are stable or nearly so in a larger supercell, of 160 atoms whose images lie 12.3 Å apart, and corrected them likewise. That changed their energies by −0.04 eV at +2, −0.01 eV at +1, 0.00 eV at 0, −0.01 eV at −1 and 0.00 eV at −2. HSE06 wasn't run in that cell, and its energies at those charges are given the same changes.", "As the Fermi level rises through the gap, the defect's charge goes from +1 to 0, then −1. (+1/0) lies 0.64 eV above the valence-band top and 6.09 eV below the conduction-band bottom. (0/−1) lies 6.32 eV above the valence-band top and 0.41 eV below the conduction-band bottom.", "Counting from the valence-band top, the study from r²SCAN's energies, in HSE06's gap of 6.72 eV on r²SCAN's structure, has (+2/+1) at 0.29 eV; (+1/0) at 1.23 eV; (0/−2) at 6.34 eV.", "At a charge of 0, with two unpaired electrons and 89% of the atoms' spin on one Ni, it has 6 O at 2.02 to 2.17 Å, where Mg had 6 O at 2.01 to 2.18 Å. At a charge of −1, with one unpaired electron and 95% of the atoms' spin on one Ni, it has 4 O at 1.93 to 2.25 Å, where Mg had 6 O at 2.01 to 2.18 Å (of which 2 O are now 2.61 to 2.79 Å away), and lies 0.6 Å off the site. At a charge of +1, with one unpaired electron and 78% of the atoms' spin on one Ni, it has 6 O at 1.91 to 2.18 Å, where Mg had 6 O at 2.01 to 2.18 Å.", "At a charge of −2 it can rearrange, but the best such structure that was found misses being stable by 0.01 eV where it comes nearest: it has 2 O at 1.81 Å and 1 Si at 2.17 Å, where Mg had 6 O at 2.01 to 2.18 Å (of which 4 O are now 2.44 to 3.33 Å away), and lies 1.2 Å off the site.", "The defect's own relaxation in HSE06 gained 0.05 eV at +2, 0.01 eV at +1, 0.01 eV at 0, 0.08 eV at −1 and 0.03 eV at −2.", "At a charge of +1 the defect can capture an electron from the conduction-band bottom, which frees 6.09 eV. The atoms then move, by 1.7 amu^½ Å in mass-weighted distance, and give 1.31 eV to phonons, so the emission peaks at 4.78 eV. Of that relaxation, 0.45 eV is the correction for the cell's size, mostly for the ions' polarisation beyond it. The motion and its forces are only those within the cell. By the forces that set off that motion, the phonons' mean energy is 91 meV, and so the Huang–Rhys factor is 14. That makes the band 0.81 eV wide at half its height in the cold, and 0.84 eV at 300 K. The two states' parabolas cross 4.4 eV up, which is the classical barrier to capture without light. Any error in HSE06's gap passes into these energies. Stiff modes rule the phonons' mean energy, so the Huang–Rhys factor is a lower bound. This isn't the light of a transition within Ni's own d or f shells, which wasn't calculated. In our one test, HSE06 put the emission of C in GaN 0.6 eV too low.", "At a charge of −2 at least one starting structure didn't settle, or rearranged the whole cell, and is left out. Where Ni has a partly filled d or f shell, its levels are less sure, since its starting structures and spins come from semilocal functionals, and a hybrid too can misplace such a shell.", "The levels on the other site are only for information, and are from r²SCAN's energies in the first supercell, counted from HSE06's valence-band top. On Mg1 it costs 0.01 eV less in mid-gap, and has (+1/0) at 1.14 eV; (0/−1) at 5.61 eV; (−1/−2) at 6.16 eV, though that isn't settled. On Mg1 the levels aren't settled, since at a charge of −2 a run didn't finish or didn't settle. So a lower state on another site may have been missed.", "In the study in r²SCAN, the last hole at a charge of +1 is bound hardly more deeply, if at all, than one that traps itself in the perfect crystal, which gains 1.08 eV with its self-interaction avoided. So it may belong or pass to the host, and that charge may not be stable. In the study in r²SCAN, the last electron at a charge of −1 is bound hardly more deeply, if at all, than one that traps itself in the perfect crystal, which gains 0.41 eV with its self-interaction avoided. So it may belong or pass to the host, and that charge may not be stable. HSE06 often makes so wide a gap too narrow, by a few tenths of an eV or, in the widest, by over 2 eV, so levels may lie further from one edge or both than is given, and one just inside the true gap may be missed."]}, "run_times": {"this_property": ["Our DFT code, r²SCAN single point (40 atoms, 24 k-points): 24 s on 4 vCPUs (Intel Xeon 6975P-C).", "Our DFT code, HSE06 single point with band energies (40 atoms, 16 k-points, bands at 4 k-points): 3.5 min on 16 vCPUs (AMD EPYC).", "Our DFT code, r²SCAN single point with band energies (40 atoms, 54 k-points, bands at 4 k-points): 43 s on 4 vCPUs (AMD EPYC 7R13).", "Our DFT code, r²SCAN DFPT Γ-point phonons, permittivity and Born charges with their ground state (40 atoms, 24 k-points, further k-points of its own for the field's response): 2.1 min on 16 vCPUs (AMD EPYC).", "pydefect, finite-size charge corrections, 129 runs: 1 to 3 s each on 4 vCPUs, summing to 4.6 min.", "Its runs, timed or not, include those on the perfect crystal, and the semilocal search for the defect's structures."]}}